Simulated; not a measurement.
{"material": "amorphous SiO₂/largely crystalline HfO₂ with an oxide layer of Mg, at 10.9×10¹⁴ cations/cm²", "family": "thinner and thicker dipole layers between amorphous silica and largely crystalline hafnia", "design": {"dopant": "Mg", "codopant": null, "share": 50, "cations": 12}, "added_cations_1e14_per_cm2": {"Mg": 10.88}, "method": "Learned potentials made this structure. NEP89 quenched the two films, and PET-MAD relaxed them, and then, with every mass set to 25 u, melted the middle of the stack at 5000 K, held it at 3200 K for 4.5 ps, cooled it to 1400 K in 9 ps and then to 100 K, and relaxed it. r²SCAN at 500 eV (PAW, Γ point, dipole correction) then relaxed it for up to 12 steps, towards 0.12 eV/Å. Atoms tagged 0 stayed where the potentials put them, and those tagged 2 moved as one body. The undoped stacks' and crystalline oxides' values were calculated beforehand in the DFT code, with the same PAW files. A threshold shift is the vacuum step of a blank, which is the same stack with a layer of HfO₂, less this stack's. The blank's layer has as many cations as this one. What HSE06 adds to the blank is taken from a blank with eight. No cell was tested for whether bonds still join the silica to the hafnia.", "check_against_measurements": "At this dose the method failed its check. With La, Al and Y, mean shifts from the blank were 0.37 V off, where predicting no shift gives 0.29, though the three came out in the measured order. From the stack with no layer, which wasn't the check's zero, they were 0.20 V off. The measured values were interpolated or scaled from other doses, and the other elements and quantities are unchecked at this one. Measured with Mg alone, in other stacks: −0.2 V (Ritzenthaler et al., ICICDT 2015) and −0.5 V (Sato et al., VLSI Symposium 2008), both at unknown doses.", "limits": "There is no silicon channel, gate metal or fixed charge, and the layer was put at the interface by hand. The potentials have no explicit long-range electrostatics. PET-MAD's energies favour large dipoles more than r²SCAN's do, so it probably exaggerates differences between layers. The slab's free faces can set its gap. The melt's height is fixed by an assumed volume for each oxide, which the added thickness mostly repeats.", "note": "This is one small glass. Its step scatters from glass to glass by 0.6 to 1.2 V, depending on the layer, so only the mean of many is a prediction. A state's shares are as the DFT code divides it among the atoms, and another division would give other shares.", "zero_of_the_shifts": "The blank only adds HfO₂ to HfO₂, which should shift nothing, yet its vacuum step lies 0.41 ± 0.05 V from that of the stack with no layer, for an unknown cause. So the zero of these shifts is unsure by about that much, and those from the blank were mostly more negative than the measured ones.", "threshold_shift_of_all_cells_V": {"mean": -0.498, "standard_error": 0.091, "cells": 128, "mean_from_the_stack_with_no_layer": -0.088}, "r2SCAN": {"vacuum_step_hafnia_less_silica_eV": 0.735, "slab_gap_eV": 3.116, "highest_filled_state_shares": {"Si": 0.0, "O": 0.94, "Hf": 0.06, "Mg": 0.0}, "lowest_empty_state_shares": {"Si": 0.28, "O": 0.61, "Hf": 0.0, "Mg": 0.11}, "threshold_shift_V": -2.455, "largest_force_left_eV_per_angstrom": 0.07, "dopants": {"Mg": {"effective_coordination_number": 4.06, "oxygen_bond_angstrom": 2.002, "share_of_its_oxygens_on_Si": 0.67, "share_of_its_oxygens_on_Hf": 0.43}}, "Si_O_Si_bridges": 37, "oxygens_on_one_Si": 22, "O_O_bonds": 0}, "structure_from_the_learned_potentials": {"cell_angstrom": [10.5, 10.5, 29.0], "elements": "Si O O Si Si O O O O Si O O O Si O Si O Si O O O O Si O Si Si Si Si O O Si O O O Si Si Si Si O O O O Si O O O Si O O O O O O O O Si O O O O O O O O O Si O Si O Si O Si O O O Hf O O Hf O Hf Hf Hf O O Hf Hf O Hf O O O Hf O Hf O O O O O Hf Hf O O Hf O Hf O O O O O O Hf Hf O O Hf O O O O O Hf O Hf O O O Hf O Hf O O O Hf Hf O O Hf O O O O Mg O Mg O O O Mg Mg O O Mg O Mg Mg Mg Mg Mg O O Mg O Mg O O", "tags": "011110101110101011011100011100110011010010000101001111111101111000100001212211212121211222211211112122212211112111122122121122222212211212112121111111111111111111111111", "positions_angstrom": [[6.169, 8.598, 8.517], [1.385, 9.887, 10.734], [9.732, 2.926, 10.092], [0.059, 9.831, 9.904], [6.39, 4.332, 11.559], [3.147, 6.063, 6.758], [9.625, 4.935, 15.164], [7.966, 6.501, 6.015], [5.455, 8.204, 9.95], [3.39, 5.165, 15.098], [2.15, 9.609, 15.841], [3.481, 0.656, 8.178], [6.599, 5.758, 10.755], [1.668, 5.991, 7.448], [2.405, 7.486, 11.293], [1.436, 3.488, 6.149], [5.044, 1.254, 13.804], [1.45, 10.072, 14.45], [7.749, 8.847, 8.708], [4.952, 3.724, 11.039], [4.992, 1.163, 10.194], [9.555, 7.364, 18.181], [9.06, 3.06, 6.495], [9.16, 4.525, 7.139], [2.323, 1.757, 8.365], [8.968, 2.976, 11.567], [5.318, 6.77, 10.828], [10.179, 4.864, 13.623], [2.502, 4.258, 5.136], [5.231, 5.897, 5.358], [9.193, 8.206, 8.955], [7.411, 3.145, 11.149], [0.892, 1.212, 8.887], [1.892, 6.64, 8.928], [2.55, 6.129, 10.358], [9.222, 1.158, 14.129], [6.396, 6.218, 6.502], [10.393, 8.172, 17.061], [6.425, 4.864, 7.439], [9.197, 1.808, 7.528], [6.327, 4.6, 13.13], [5.918, 7.503, 7.358], [6.14, 3.351, 6.862], [2.119, 2.193, 6.813], [5.834, 2.175, 7.932], [3.028, 2.788, 9.418], [3.899, 4.96, 5.785], [0.891, 3.775, 13.816], [10.445, 3.09, 5.554], [4.702, 3.563, 6.113], [2.221, 4.681, 16.138], [2.341, 0.791, 13.861], [0.159, 6.351, 13.21], [9.269, 1.735, 12.57], [1.966, 4.864, 11.076], [4.093, 2.472, 10.614], [3.249, 1.965, 11.91], [9.358, 0.446, 9.904], [7.493, 2.953, 5.98], [9.297, 4.343, 12.36], [4.979, 7.072, 12.365], [10.411, 9.155, 8.392], [7.823, 0.461, 14.468], [9.209, 6.753, 8.346], [0.376, 6.528, 6.528], [5.028, 0.92, 8.596], [9.718, 8.418, 10.54], [9.854, 1.72, 9.01], [5.696, 10.062, 8.096], [9.309, 6.097, 6.898], [1.32, 4.409, 7.509], [3.726, 0.772, 13.04], [7.254, 10.214, 22.046], [3.596, 4.093, 13.908], [2.001, 2.478, 23.812], [5.505, 3.849, 22.337], [7.012, 3.744, 18.179], [1.248, 7.319, 16.817], [3.756, 6.433, 23.44], [1.929, 8.78, 20.177], [2.004, 3.848, 22.339], [5.482, 9.955, 18.309], [9.004, 9.1, 22.339], [10.43, 3.595, 17.677], [5.507, 5.288, 23.863], [7.398, 2.49, 19.701], [0.206, 7.294, 19.89], [7.253, 7.688, 21.855], [0.256, 6.435, 23.44], [0.252, 7.687, 21.855], [9.004, 7.729, 23.812], [5.342, 8.739, 20.084], [2.182, 0.175, 17.774], [5.506, 0.038, 23.862], [0.806, 3.162, 15.903], [3.918, 9.784, 12.412], [9.036, 8.964, 20.212], [7.315, 8.758, 18.058], [2.001, 7.728, 23.814], [4.042, 0.97, 18.53], [2.003, 9.099, 22.341], [7.256, 6.434, 23.439], [3.749, 7.687, 21.856], [7.34, 5.743, 16.673], [0.254, 1.185, 23.437], [0.254, 10.212, 22.049], [0.182, 2.704, 19.666], [6.877, 3.097, 15.544], [6.781, 0.574, 19.331], [3.907, 6.566, 17.854], [0.25, 2.436, 21.853], [6.056, 6.193, 19.358], [1.846, 1.669, 16.516], [8.292, 3.938, 16.554], [7.567, 7.396, 19.762], [9.004, 0.038, 23.863], [3.748, 2.436, 21.853], [5.563, 5.188, 17.741], [0.256, 4.964, 22.05], [2.005, 0.037, 23.863], [1.964, 3.66, 20.173], [5.502, 2.479, 23.808], [9.065, 6.286, 20.342], [3.538, 7.671, 19.654], [2.007, 5.286, 23.864], [3.755, 1.185, 23.438], [9.002, 2.479, 23.808], [3.755, 4.963, 22.049], [5.502, 7.729, 23.811], [9.005, 3.85, 22.337], [5.514, 3.198, 20.267], [7.255, 1.186, 23.436], [3.754, 10.212, 22.049], [8.979, 3.672, 20.232], [9.574, 8.125, 15.683], [5.504, 9.1, 22.338], [3.675, 2.589, 19.657], [7.25, 2.439, 21.852], [8.387, 1.559, 17.554], [8.745, 10.374, 18.651], [9.006, 5.288, 23.863], [9.3, 1.204, 19.95], [7.255, 4.965, 22.047], [3.554, 9.05, 18.03], [6.153, 9.911, 14.527], [9.528, 2.345, 15.217], [0.74, 7.189, 14.852], [4.132, 6.042, 10.008], [3.97, 3.92, 18.217], [2.998, 6.728, 14.702], [5.42, 3.251, 14.291], [0.546, 7.858, 11.991], [5.792, 10.433, 16.418], [1.46, 8.685, 13.576], [3.317, 7.875, 13.09], [1.892, 6.294, 19.572], [2.424, 5.183, 18.078], [7.121, 1.29, 16.126], [5.907, 6.327, 14.062], [3.181, 9.252, 10.691], [2.309, 3.715, 12.541], [6.364, 8.015, 14.819], [10.438, 0.107, 14.35], [7.682, 7.66, 16.219], [4.919, 5.248, 15.655], [3.111, 7.849, 16.501], [1.578, 1.28, 19.28], [0.119, 9.687, 17.743]]}, "structure_after_r2SCAN": {"cell_angstrom": [10.5, 10.5, 29.0], "elements": "Si O O Si Si O O O O Si O O O Si O Si O Si O O O O Si O Si Si Si Si O O Si O O O Si Si Si Si O O O O Si O O O Si O O O O O O O O Si O O O O O O O O O Si O Si O Si O Si O O O Hf O O Hf O Hf Hf Hf O O Hf Hf O Hf O O O Hf O Hf O O O O O Hf Hf O O Hf O Hf O O O O O O Hf Hf O O Hf O O O O O Hf O Hf O O O Hf O Hf O O O Hf Hf O O Hf O O O O Mg O Mg O O O Mg Mg O O Mg O Mg Mg Mg Mg Mg O O Mg O Mg O O", "tags": "011110101110101011011100011100110011010010000101001111111101111000100001212211212121211222211211112122212211112111122122121122222212211212112121111111111111111111111111", "positions_angstrom": [[6.169, 8.598, 8.517], [1.361, 9.902, 10.714], [9.711, 2.972, 10.025], [0.04, 9.844, 9.879], [6.363, 4.438, 11.531], [3.147, 6.063, 6.758], [9.457, 5.167, 15.045], [7.966, 6.501, 6.015], [5.433, 8.263, 9.943], [3.235, 5.368, 15.084], [2.016, 9.865, 15.828], [3.481, 0.656, 8.178], [6.582, 5.866, 10.73], [1.668, 5.991, 7.448], [2.394, 7.548, 11.3], [1.436, 3.488, 6.149], [4.961, 1.436, 13.726], [1.353, 10.268, 14.413], [7.749, 8.847, 8.708], [4.947, 3.802, 10.978], [4.97, 1.223, 10.182], [9.328, 7.694, 18.09], [9.06, 3.06, 6.495], [9.16, 4.525, 7.139], [2.323, 1.757, 8.365], [8.945, 3.117, 11.494], [5.293, 6.854, 10.857], [10.083, 5.055, 13.54], [2.502, 4.258, 5.136], [5.231, 5.897, 5.358], [9.191, 8.207, 8.951], [7.388, 3.274, 11.077], [0.892, 1.212, 8.887], [1.892, 6.64, 8.928], [2.539, 6.183, 10.38], [9.139, 1.344, 14.058], [6.396, 6.218, 6.502], [10.217, 8.466, 16.981], [6.425, 4.864, 7.439], [9.197, 1.808, 7.528], [6.247, 4.734, 13.088], [5.918, 7.503, 7.358], [6.14, 3.351, 6.862], [2.119, 2.193, 6.813], [5.834, 2.175, 7.932], [3.038, 2.835, 9.347], [3.899, 4.96, 5.785], [0.786, 3.976, 13.782], [10.445, 3.09, 5.554], [4.702, 3.563, 6.113], [2.055, 4.924, 16.124], [2.262, 0.965, 13.793], [0.08, 6.536, 13.143], [9.235, 1.881, 12.486], [1.945, 4.898, 11.046], [4.081, 2.556, 10.574], [3.189, 2.078, 11.839], [9.344, 0.457, 9.892], [7.493, 2.953, 5.98], [9.263, 4.513, 12.237], [4.95, 7.189, 12.377], [10.393, 9.165, 8.37], [7.725, 0.662, 14.366], [9.209, 6.753, 8.346], [0.376, 6.528, 6.528], [5.028, 0.92, 8.596], [9.699, 8.444, 10.521], [9.854, 1.72, 9.01], [5.696, 10.062, 8.096], [9.309, 6.097, 6.898], [1.32, 4.409, 7.509], [3.65, 0.913, 12.991], [7.038, 10.675, 21.981], [3.47, 4.269, 13.913], [1.784, 2.94, 23.746], [5.288, 4.311, 22.271], [6.816, 4.018, 18.079], [1.067, 7.588, 16.774], [3.54, 6.895, 23.374], [1.745, 9.26, 20.073], [1.787, 4.31, 22.273], [5.302, 10.332, 18.227], [8.787, 9.562, 22.274], [10.202, 3.906, 17.59], [5.29, 5.75, 23.797], [7.177, 2.887, 19.693], [-0.029, 7.763, 19.823], [7.036, 8.15, 21.789], [0.04, 6.896, 23.374], [0.035, 8.148, 21.789], [8.787, 8.191, 23.747], [5.172, 9.126, 20.012], [1.994, 0.471, 17.785], [5.289, 0.5, 23.796], [0.64, 3.41, 15.872], [3.867, 9.915, 12.394], [8.854, 9.388, 20.136], [7.138, 9.145, 17.986], [1.784, 8.19, 23.749], [3.836, 1.3, 18.517], [1.787, 9.56, 22.275], [7.039, 6.896, 23.373], [3.532, 8.148, 21.79], [7.153, 6.005, 16.529], [0.038, 1.647, 23.371], [0.037, 10.674, 21.983], [-0.034, 3.109, 19.614], [6.745, 3.336, 15.452], [6.607, 0.994, 19.196], [3.728, 6.878, 17.847], [0.034, 2.898, 21.787], [5.946, 6.544, 19.255], [1.669, 1.915, 16.458], [8.127, 4.2, 16.482], [7.349, 7.827, 19.726], [8.787, 0.5, 23.797], [3.531, 2.898, 21.788], [5.389, 5.487, 17.705], [0.039, 5.426, 21.984], [1.788, 0.499, 23.798], [1.756, 4.096, 20.071], [5.285, 2.941, 23.742], [8.86, 6.746, 20.33], [3.326, 8.076, 19.607], [1.79, 5.748, 23.798], [3.538, 1.647, 23.372], [8.785, 2.941, 23.743], [3.538, 5.425, 21.983], [5.285, 8.191, 23.745], [8.788, 4.312, 22.271], [5.292, 3.619, 20.2], [7.038, 1.648, 23.37], [3.537, 10.674, 21.984], [8.763, 4.098, 20.154], [9.429, 8.388, 15.587], [5.287, 9.562, 22.272], [3.45, 2.953, 19.604], [7.033, 2.9, 21.786], [8.302, 1.843, 17.368], [8.564, 10.772, 18.554], [8.789, 5.75, 23.797], [9.068, 1.628, 19.863], [7.038, 5.427, 21.981], [3.403, 9.376, 17.959], [6.036, 10.127, 14.47], [9.424, 2.562, 15.096], [0.59, 7.369, 14.825], [4.119, 6.118, 10.024], [3.772, 4.241, 18.156], [2.839, 6.921, 14.683], [5.274, 3.422, 14.242], [0.554, 8.016, 11.984], [5.626, 10.748, 16.326], [1.409, 8.874, 13.552], [3.3, 8.027, 13.124], [1.671, 6.752, 19.534], [2.221, 5.528, 18.104], [7.013, 1.536, 15.997], [5.896, 6.459, 14.162], [3.174, 9.302, 10.694], [2.22, 3.788, 12.553], [6.202, 8.242, 14.8], [10.345, 0.288, 14.273], [7.536, 7.953, 16.221], [4.758, 5.474, 15.641], [2.938, 8.12, 16.471], [1.371, 1.696, 19.2], [-0.047, 9.969, 17.687]]}, "run_times": ["melt and quench of 2 cells with the learned potential PET-MAD, 64 runs (168 atoms): 2,048 to 5,435 s each on 4 vCPUs (AMD EPYC, Intel Xeon).", "r²SCAN relaxation, 128 runs (168 atoms): 111 to 1,016 s each on 16 vCPUs (AMD EPYC, Intel Xeon).", "HSE06 single point, 4 runs (168 atoms): 385 to 671 s each on 16 vCPUs (AMD EPYC, Intel Xeon)."]}